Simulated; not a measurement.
{"formula": "FeTe", "space_group": "P4/nmm", "property": "the elastic constants, and the bulk, shear and Young's moduli", "method": {"name": "small strains, starting from the crystal as relaxed in revTPSS", "program": "VASP 6.6.1", "run_in": "revTPSS", "as_run": ["VASP strained the relaxed crystal, in revTPSS."], "by_quantity": ["bulk modulus: revTPSS, Hill's mean"], "in_general": "The cell is strained slightly along each independent direction, its atoms are relaxed, and the elastic constants are read from the stresses, in the ground state's own method and magnetic order. The moduli are Hill's means for a dense polycrystal at 0 K. They say how a perfect crystal gives at first, and nothing of when it yields or breaks. Our DFT code, VASP or ABINIT gives the forces and stresses, and our own scripts fit the constants to them. Outside our DFT code they also relax the atoms, and they correct VASP's stress for its cutoff.", "caveats": ["The ground state's runs didn't search the filling of the open d or f shell, so a state of lower energy, perhaps with a gap, may have been missed.", "Real crystals have extra Fe between the layers, as in Fe₁.₀₅Te. It is left out here."]}, "notes": ["VASP strained the relaxed crystal, in revTPSS."], "caution": "Some of these results are doubtful; see the notes after them.", "structure": {"origin_choice": 2, "cell": {"a": 3.557, "c": 6.718}, "sites": [["Fe", "2a", 0.75, 0.25, 0], ["Te", "2c", 0.25, 0.25, 0.2747]], "relaxed_in": "revTPSS", "starting_structure": "a calculated one from the Materials Project"}, "values": {"bulk_modulus_in_GPa": 36, "shear_modulus_in_GPa": 25, "Young's_modulus_in_GPa": 61}, "notes_on_the_results": {"notes": ["Elastic constants in GPa (atoms relaxed under strains of about 2%, x along a and y in the plane of a and b): C₁₁ = 110, C₁₂ = 68.4, C₁₃ = 17.6, C₃₃ = 22.4, C₄₄ = 21.9, C₆₆ = 59.4.", "A polycrystal, by Hill's mean: bulk modulus 36.1 GPa, shear modulus 25.2 GPa, Young's modulus 61.3 GPa, Poisson's ratio 0.22. The crystal is so anisotropic that the mean is only a rough guide, since Reuss's and Voigt's bounds put the bulk modulus between 22.1 and 50.1 GPa and the shear modulus between 20.5 and 29.9 GPa."]}, "run_times": {"this_calculation": ["The learned potential PET-OMat, finite-difference Hessian to precondition DFT's relaxation, 5 runs (4 atoms): 10 to 12 s each on 4 vCPUs (AMD EPYC), summing to 58 s.", "VASP, revTPSS relaxation in a fixed cell for the elastic constants, 5 runs (4 atoms, 4,851 k-points, spin-polarised): from 11 min (2 steps) to 70 min (4 steps) on 32 vCPUs, summing to 3.5 h.", "Together these used 112 vCPU-hours."]}}